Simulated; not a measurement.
{"formula": "Cu3In3SiSe8", "space_group": "P-4", "property": "relaxed structure and formation energy", "method": {"name": "r²SCAN+rVV10", "program": "dft", "known_error": "On compounds with a large volume per atom in our tests, it missed measured formation enthalpies by 0.06 eV per atom and volumes by 1.7% on average. Its competing phases and elements may have used any of our builds. Put on one zero, their energies agreed within 0.13 meV per atom in nine of ten, but about one magnetic run in fifty ended in another state."}, "notes": ["A learned potential took the relaxation's first steps, and DFT finished it. No distortion of lower symmetry was looked for, except any that an order of spins or orbitals brings, so the crystal may be unstable against one.", "The hull is built from a list of measured and predicted phases of these elements, in the same method. Most of those were relaxed by a learned potential and then loosely by DFT, which in a few left the potential's cell as it was.", "In our tests the cohesive energies of 22 transition metals missed by 0.4 eV per atom on average, and a compound carries its elements' errors in proportion.", "A label such as Cu1 counts that element's sites, in the structure's order.", "The formation energy is relative to fcc Cu, fcc In, diamond Si and trigonal Se.", "Our list of phases has no other structure of this formula, so none was compared.", "The relaxed crystal is itself among the listed phases, one from the Materials Project.", "r²SCAN+rVV10 puts Cu's and Ag's filled d levels too high, so such a compound's gap is typically 0.6 to 1.1 eV too narrow, and can close."], "caution": "Some of these results are doubtful; see the notes after them.", "values": {"formation_energy_eV_per_atom": -0.525, "energy_above_hull_meV_per_atom": 6, "cohesive_energy_eV_per_atom": 3.64, "band_gap_eV": 0.69, "gap_is_direct": true, "least_direct_gap_eV": 0.69, "density_g_per_cm3": 5.44, "volume_Å3_per_atom": 24.3, "magnetic_order": "none", "dimensions_of_bonding": 3, "is_polar": false, "nearest_neighbours_Å": {"Si–Se": 2.3, "Cu–Se": 2.4, "In–Se": 2.6}, "neighbours": {"Cu1 and Cu2": "4 Se at 2.40 to 2.42 Å [CuSe₄ tetrahedron, angles 105 to 114°]", "In1 and In2": "4 Se at 2.60 to 2.61 Å [InSe₄ tetrahedron, angles 106 to 112°]", "Si": "4 Se at 2.30 Å [SiSe₄ tetrahedron, angles 104 to 122°]", "Se1": "2 Cu at 2.41 and 2.42 Å and 2 In at 2.60 and 2.61 Å", "Se2": "1 Si at 2.30 Å, 1 Cu at 2.40 Å and 1 In at 2.61 Å"}, "shortest_distances_of_other_pairs_Å": {"Cu–Si": 3.85, "In–Si": 3.87}, "lowest_mixture_of_other_formulas": [{"formula": "CuInSe2", "space_group": "I-42d", "share_of_atoms": 0.533, "formation_energy_eV_per_atom": -0.537, "structure_is_from": "the Materials Project"}, {"formula": "CuInSiSe4", "space_group": "I-4", "share_of_atoms": 0.467, "formation_energy_eV_per_atom": -0.525, "structure_is_by_analogy": true}], "energy_above_that_mixture_meV_per_atom": 6}, "structure": {"cell": {"a": 5.76, "c": 10.985}, "sites": [["Cu", "1a", 0, 0, 0], ["Cu", "2g", 0, 0.5, 0.2668], ["In", "1c", 0.5, 0.5, 0], ["In", "2g", 0, 0.5, 0.7353], ["Si", "1b", 0, 0, 0.5], ["Se", "4h", 0.2211, 0.2524, 0.1327], ["Se", "4h", 0.2316, 0.7394, 0.3986]], "relaxed_in": "r²SCAN+rVV10", "before_relaxation": {"source": "a calculated one from the Materials Project", "space_group": "P-4", "cell": {"a": 5.882, "c": 11.085}, "sites": [["Cu", "1a", 0, 0, 0], ["Cu", "2g", 0, 0.5, 0.2641], ["In", "1c", 0.5, 0.5, 0], ["In", "2g", 0, 0.5, 0.7339], ["Si", "1b", 0, 0, 0.5], ["Se", "4h", 0.2219, 0.2507, 0.1326], ["Se", "4h", 0.2267, 0.7399, 0.3982]]}}, "notes_on_the_results": {"notes": ["With a gap as narrow as this crystal's, r²SCAN+rVV10 can put the wrong valley lowest, as it does in Ge.", "Through its 4 Se, Cu1 shares corners with 4 Cu (Cu–Se–Cu 116°) and 8 In. Through its 4 Se, Cu2 shares corners with 2 Cu (Cu–Se–Cu 116°), 6 In and 2 Si. Through its 4 Se, In1 shares corners with 8 Cu and 4 In (In–Se–In 104°). Through its 4 Se, In2 shares corners with 6 Cu, 2 In (In–Se–In 104°) and 2 Si. Through its 4 Se, Si shares corners with 4 Cu and 4 In.", "No moments survive from a start with parallel spins.", "The band gap is direct, at Γ."]}, "run_times": {"relaxation_and_ground_state": ["r²SCAN+rVV10 single point, 2 runs (15 atoms): 29 s (36 k-points, spin-polarised) and 36 s (100 k-points) on 4 vCPUs (AMD EPYC).", "r²SCAN+rVV10 single point (15 atoms, 128 k-points): 14 s on 16 vCPUs (AMD EPYC).", "r²SCAN+rVV10 relaxation (15 atoms, 75 k-points, 5 steps): 18 s on 16 vCPUs (AMD EPYC).", "r²SCAN+rVV10 single point with band energies (15 atoms, 64 k-points, bands at 72 k-points): 33 s on 16 vCPUs (AMD EPYC).", "r²SCAN+rVV10 single point with band energies (15 atoms, 64 k-points, bands at 3 k-points): 23 s on 4 vCPUs (AMD EPYC).", "Together these used 23 vCPU-minutes."]}}